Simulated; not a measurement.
{"title": "A matched pair for the selective deposition of HfO₂: HfCl₄, with SiMe₃(NMe₂) as the inhibitor, on TiN(100) and on SiO₂", "precursor": "HfCl₄ [hafnium tetrachloride]", "inhibitor": "SiMe₃(NMe₂) [(dimethylamino)trimethylsilane]", "co-reactant": "H₂O [water]", "series": ["Selective deposition: HfCl₄ [hafnium tetrachloride], after SiMe₃(NMe₂) [(dimethylamino)trimethylsilane], on two surfaces. The first is each member in turn, and the second is amorphous SiO₂ with 4.1 OH per nm²", "Selective deposition: each precursor, after SiMe₃(NMe₂) [(dimethylamino)trimethylsilane], on two surfaces. The first is bare TiN(100), and the second is amorphous SiO₂ with 4.1 OH per nm²", "Selective deposition: HfCl₄ [hafnium tetrachloride], after each inhibitor, on two surfaces. The first is bare TiN(100), and the second is amorphous SiO₂ with 4.1 OH per nm²"], "method": "Plane-wave PAW DFT, on periodic slabs. Learned potentials quenched any glass and proposed the poses and paths, and r²SCAN+rVV10 refined the lowest, so it gives the structures, bond lengths and charges. The other functionals' energies are single points on those structures, with hybrids only where the slab has a gap. A lower pose or path may exist, and only a few sorts of first reaction were searched. On a layer those were up to three sorts at what is left of the surface, and one attack on the inhibitor.", "known_errors": "Such calculations failed our test of whether they predict a measured selectivity. A kinetic rule, which we fixed beforehand, turned their energies into a call of growth on one surface, on the other, or with no selectivity. It was right for 22 of 50 published cases (44%), where always saying “no selectivity” is right for 25. Of the 25 selective cases it got 6 and had 3 backwards, and it called 9 of the other 25 selective. Where all the functionals agreed it was right for 19 of 38. On 24 further cases it got 11, as does that same guess. This tests the slabs, the energies and that rule together, and says nothing of any one energy's accuracy. The simpler comparisons of rates that are given here weren't tested themselves, and neither they nor the methods' agreement should be read as a forecast of whether or where a film grows. Each surface is one small, ideal patch, which is taken to stay as it is. A rate is that of the most reactive site that was found, however scarce, so a face with few such sites can seem as reactive as one with many. Steps, grain boundaries, dirt, later reactions, the precursor's decomposition in the gas and the growth of nuclei are left out, so a ratio of first steps' rates isn't a film's selectivity. This method's transition states missed our check against measurements: r²SCAN+rVV10 put 18 of 19, mostly of small molecules on silicon and metals, lower against the gas than experiments do, and was off by 0.38 eV on average (76% of their mean size, or 3.7 decades in a rate at 250 °C), and rev-vdW-DF2 by 0.30 eV (59%). A second check judged r²SCAN+rVV10's mean errors by pass marks that we fixed beforehand. Its measurements are mostly of small molecules, and its desorptions mostly of weakly bound ones, near 200 K. The 55 free-energy barriers to desorption from metals were 22% off, mostly too high, which passes, but is no better than guessing one value for all (rev-vdW-DF2 was 30% off, mostly too low, and misses). Without Au and Ag r²SCAN+rVV10's error is 32%, which would miss. The 31 on bare oxides and graphite were 18% off, which passes (rev-vdW-DF2 was 29% off, and misses). The 20 prefactors of desorption were 1.5 decades off, mostly too high, which only just passes, but is no better than guessing one value for all. The 16 free-energy barriers to a first reaction on metals were 26% off, mostly too low, which misses (rev-vdW-DF2 was 26% off, mostly too low, and misses). The 14 free-energy barriers to a layer's decomposition on metals were 51% off, mostly too high, which misses, and is no better than guessing one value for all (rev-vdW-DF2 was 50% off, and misses). The worst was four times too high, in a perfect layer that left its fragments no free site, and 3 more layers gave no value. The 10 chances that a precursor reacts at a collision were 4.2 decades off, too high in 8, which misses, and is no better than guessing one value for all (rev-vdW-DF2 was 4.0 decades off, too high in 8, and misses). About half of those references are our estimates from the dose that saturates a face, whereas the calculation is for its best site. The 12 chances that H₂ or CH₄ reacts at a collision with a metal were 1.6 decades off, too high in 12, which passes (rev-vdW-DF2 was 1.0 decades off, too high in 10, and passes). The 43 full layers' densities were 27% off, which misses. On metals the outcome was right for 42 of 43 molecules that react on heating, and 18 of 27 that leave whole, which misses. Another 5 of its slowest cases hadn't ended. No rate was checked for a precursor of Mo, Ru or Hf, on a native oxide, or for any precursor on a layer. The SiO₂ slab isn't in its lowest form. The values here count from the slab as it was prepared, unless they say otherwise.", "definitions": "Energies are electronic ones, in eV, with no zero-point term. A binding energy, a top and a reaction energy count from the surface and the molecule apart, and are negative where they lie lower. A reaction's top is its highest saddle, or what stands in for one, and its products may lie higher still. Its barrier is that top above the whole molecule's bound state, as it's given. No barrier was searched between that state and the gas or a path's start, so the desorption barrier is taken as the binding's size. A reaction's values are those of the site where its path was followed, and its product may lie lower at another. A table of the fastest reaction's rates takes each method's own fastest at each temperature. But on a layer each reaction's way in from the gas was followed too, and gives the top where it's the harder step. A layer's loss counts from the intact layer, with any co-reactant apart. It's that of one of the better-held molecules, so a weaker one may go sooner, and the last ones later. A method that has no value for it is given r²SCAN+rVV10's in the fates. Those and the uptakes are a freshly dosed layer's, before any co-reactant. A star marks what is bound to the surface, and ·H a molecule or ligand that has taken up a hydrogen.", "rates": {"about": "Rates are by transition-state theory, from each named method's energies on r²SCAN+rVV10's structures, with a value for each temperature. The spread is the range of the methods' logarithms. rev-vdW-DF2 and optB88-vdW are close kin, so their agreement shows little. Gases are ideal, with their translation, rigid rotation, symmetry number and spin. Calculated vibrations are r²SCAN+rVV10's harmonic ones, of the whole molecule and of the surface's light atoms that it engages. A small imaginary one counts as real, and any under 50 cm⁻¹ is raised to that. Vibrations from the clean face are r²SCAN+rVV10's harmonic ones for the same sort of state without the inhibitor, so they leave out any entropy that crowding takes. Estimated vibrations come from a rule of ours, which turns a gas's rigid motions into soft vibrations and is fitted to calculated ones, so their prefactors are only typical ones. On 919 calculated states, most of them outside that fit, it misses the free energy's thermal part by 12% on average (about 13-fold in a rate at 280 °C), and by far more with bulky ligands, so it's shifted to match a like calculated state where there is one. Every site is taken to cover 0.2 nm², to match the calculated one, to ignore its neighbours and to trap each molecule that strikes it while it's empty. Desorption follows from that by detailed balance. “At once” marks a constant over kT/h, about 10¹³ s⁻¹, where this theory fails and no spread is given. A reaction's rate is how fast an unreacted site is converted for good, if that were its only reaction. A product can fall back until its by-product leaves, or until a further step uses it up, which is assumed to take a second. Only the time that a site spends unreacted is counted, so a rate can exceed that step's. A layer's group that leaves as a molecule counts as lost only once it's in the gas. An H atom that splits off an arriving molecule on a metal is assumed not to return. The rate includes the wait for a molecule, so it can't exceed the collisions, and methods that all reach that limit may still differ on the barrier. Tunnelling, other conformers and a weakly bound molecule's free gliding are left out, so the spread isn't the whole error. These are single steps on an ideal face, and not rates of growth.", "celsius": [150, 250, 350], "pressures_Pa": {"precursor": 10, "inhibitor": 100, "co-reactant": 100}}, "surfaces": {"TiN(100)": {"is": "bare TiN(100)", "work_function_eV": {"r²SCAN+rVV10": 2.79}}, "SiO₂": {"is": "amorphous SiO₂ with 4.1 OH per nm²", "note": "This is one patch of 1.5 nm² of one glass, whose sites differ from each other and from other patches'. It has strained small rings, and hollows about 5 Å deep.", "slab's_band_edges_from_the_vacuum_eV": {"r²SCAN+rVV10": {"highest_filled": -8.15, "lowest_empty": -1.93}, "HSE06-D3(BJ)": {"highest_filled": -9.09, "lowest_empty": -1.75}}}}, "precursor_on_the_clean_surfaces": {"TiN(100)": {"cell": "1.16 nm², 104 atoms before the gas, 3×3 k-points and 510 eV", "whole_molecule": {"held_by": "1 bond between its Hf and the face's N and 4 bonds between its Cl and the face's Ti", "shortest_distances_Å": {"its Hf to the face's N": 2.02, "its Cl to the face's Ti": 2.61}, "its_most_stretched_bond": "Hf–Cl, by 7%", "bader_charge_of_the_bound_molecule_e": -0.6, "binding_energy_eV": {"r²SCAN+rVV10": -3.68, "rev-vdW-DF2": -3.2, "optB88-vdW": -3.35, "spread": "0.48 eV (13%)"}, "vibrations": "calculated", "desorption": {"log10_prefactor_per_second_at_250_C": 18.3, "log10_rate_constant_per_second": {"r²SCAN+rVV10": [-24.1, -16.0, -10.5], "rev-vdW-DF2": [-18.4, -11.3, -6.6], "optB88-vdW": [-20.2, -12.8, -7.8], "spread": [5.7, 4.7, 3.9]}}}, "fastest_reaction_by_r²SCAN+rVV10_at_250_C": {"equation": "HfCl₄ → HfCl₃* + Cl*", "doubts": ["Some of these results are doubtful; see the notes after them."], "sort": "scission of its Hf–Cl bond", "lengths_at_its_top_Å": {"Hf–Cl, parting": 3.93}, "bader_charge_of_the_gas's_atoms_at_its_end_e": -0.65, "barrier_eV": {"r²SCAN+rVV10": 1.63, "rev-vdW-DF2": 1.53, "optB88-vdW": 1.51, "spread": "0.12 eV (7%)"}, "top_eV": {"r²SCAN+rVV10": -2.05, "rev-vdW-DF2": -1.67, "optB88-vdW": -1.84, "spread": "0.38 eV (19%)"}, "reaction_energy_eV": {"r²SCAN+rVV10": -2.14, "rev-vdW-DF2": -1.76, "optB88-vdW": -1.93, "spread": "0.38 eV (18%)"}, "vibrations": "calculated", "log10_prefactor_per_second_at_250_C": 13.5, "notes_on_the_results": {"doubts": ["By r²SCAN+rVV10 at 250 °C its product mostly falls back, so its rate rests on the assumed further step, and would be higher if that is quicker."]}}, "log10_rate_of_the_fastest_reaction_per_site_per_second": {"r²SCAN+rVV10": [-16.9, -13.4, -11.0], "rev-vdW-DF2": [-15.7, -12.4, -10.2], "optB88-vdW": [-15.5, -12.2, -10.0], "spread": [1.4, 1.2, 1.0]}}, "SiO₂": {"cell": "1.45 nm², 101 atoms before the gas, 1×1 k-points and 540 eV", "whole_molecule": {"held_by": "2 bonds between its Hf and the face's O and 2 hydrogen bonds between its Cl and the face's H", "shortest_distances_Å": {"its Hf to the face's O": 2.32, "its Cl to the face's H": 2.36}, "its_most_stretched_bond": "Hf–Cl, by 6%", "bader_charge_of_the_bound_molecule_e": -0.04, "binding_energy_eV": {"r²SCAN+rVV10": -1.32, "rev-vdW-DF2": -1.03, "optB88-vdW": -1.28, "HSE06-D3(BJ)": -1.36, "ωB97M-V": -1.44, "spread": "0.41 eV (31%)"}, "vibrations": "calculated", "desorption": {"log10_prefactor_per_second_at_250_C": 17.4, "log10_rate_constant_per_second": {"r²SCAN+rVV10": [3.0, 5.7, 7.6], "rev-vdW-DF2": [6.4, 8.5, 9.9], "optB88-vdW": [3.5, 6.2, 8.0], "HSE06-D3(BJ)": [2.5, 5.4, 7.3], "ωB97M-V": [1.6, 4.6, 6.7], "spread": [4.8, 3.9, 3.2]}}}, "fastest_reaction_by_r²SCAN+rVV10_at_250_C": {"equation": "O–H* + HfCl₄ → O–HfCl₃* + HCl", "sort": "exchange of its Cl with the face's O–H", "lengths_at_its_top_Å": {"O–H, parting": 1.39, "H–Cl, forming": 1.43, "Hf–O, forming": 2.1}, "barrier_eV": {"r²SCAN+rVV10": 0.59, "rev-vdW-DF2": 0.57, "optB88-vdW": 0.59, "HSE06-D3(BJ)": 0.63, "ωB97M-V": 0.72, "spread": "0.15 eV (25%)"}, "top_eV": {"r²SCAN+rVV10": -0.73, "rev-vdW-DF2": -0.47, "optB88-vdW": -0.69, "HSE06-D3(BJ)": -0.73, "ωB97M-V": -0.72, "spread": "0.26 eV (36%)"}, "reaction_energy_with_the_by_product_in_the_gas_eV": {"r²SCAN+rVV10": -0.56, "rev-vdW-DF2": -0.43, "optB88-vdW": -0.59, "HSE06-D3(BJ)": -0.66, "ωB97M-V": -0.67, "spread": "0.24 eV (43%)"}, "desorption_barrier_of_the_by_product_eV": {"r²SCAN+rVV10": 0.5, "rev-vdW-DF2": 0.4, "optB88-vdW": 0.49, "HSE06-D3(BJ)": 0.43, "ωB97M-V": 0.49, "spread": "0.10 eV (20%)"}, "vibrations": "calculated", "log10_prefactor_per_second_at_250_C": 12.5}, "log10_rate_of_the_fastest_reaction_per_site_per_second": {"r²SCAN+rVV10": [4.2, 4.1, 4.0], "rev-vdW-DF2": [4.1, 3.7, 3.1], "optB88-vdW": [4.2, 4.1, 4.0], "HSE06-D3(BJ)": [4.2, 4.1, 4.0], "ωB97M-V": [4.1, 4.1, 4.0], "spread": [0.1, 0.4, 0.9]}}}, "inhibitor_on_the_clean_surfaces": {"TiN(100)": {"cell": "1.16 nm², 104 atoms before the gas, 3×3 k-points and 510 eV", "whole_molecule": {"held_by": "1 bond between its N and the face's Ti", "shortest_distances_Å": {"its N to the face's Ti": 2.53}, "its_most_stretched_bond": "Si–N, by 3%", "bader_charge_of_the_bound_molecule_e": -0.07, "binding_energy_eV": {"r²SCAN+rVV10": -1.21, "rev-vdW-DF2": -0.98, "optB88-vdW": -1.16, "spread": "0.23 eV (19%)"}, "vibrations": "calculated", "desorption": {"log10_prefactor_per_second_at_250_C": 19.3, "log10_rate_constant_per_second": {"r²SCAN+rVV10": [6.1, 8.7, 10.4], "rev-vdW-DF2": [8.9, 10.9, 12.2], "optB88-vdW": [9.2, 10.8]}}}, "fastest_reaction_by_r²SCAN+rVV10_at_250_C": {"equation": "SiMe₃(NMe₂) → C₅H₁₄NSi* + H*, by C–H scission, on the face's metal atoms", "doubts": ["Some of these results are doubtful; see the notes after them."], "sort": "scission of one of its C–H bonds on the face's metal atoms", "lengths_at_its_top_Å": {"C–H, parting": 1.67}, "bader_charge_of_the_gas's_atoms_at_its_end_e": -1.1, "barrier_eV": {"r²SCAN+rVV10": 1.55, "rev-vdW-DF2": 1.55, "optB88-vdW": 1.56, "spread": "0.01 eV (1%)"}, "top_eV": {"r²SCAN+rVV10": 0.33, "rev-vdW-DF2": 0.57, "optB88-vdW": 0.41, "spread": "0.24 eV (73%)"}, "vibrations": "calculated", "log10_prefactor_per_second_at_250_C": 12.3, "notes_on_the_results": {"doubts": ["By r²SCAN+rVV10 at 250 °C its H could return within a second, so its rate holds only if that H is carried off."]}}, "log10_rate_of_the_fastest_reaction_per_site_per_second": {"r²SCAN+rVV10": [-4.5, -4.0], "rev-vdW-DF2": [-7.8, -6.7, -5.9], "optB88-vdW": [-5.9, -4.6]}, "other_reactions": [{"equation": "SiMe₃(NMe₂) → C₅H₁₄NSi* + H*, by C–H scission, with the H going to the face's N", "r²SCAN+rVV10": {"top_eV": -0.11}, "notes_on_the_results": {"doubts": ["At 250 °C its product mostly falls back."]}}, {"equation": "SiMe₃(NMe₂) → SiMe₃* + NMe₂*", "r²SCAN+rVV10": {"top_eV": 0.04}, "notes_on_the_results": {"doubts": ["At 250 °C its product mostly falls back."]}}]}, "SiO₂": {"cell": "1.45 nm², 101 atoms before the gas, 1×1 k-points and 540 eV", "whole_molecule": {"held_by": "1 hydrogen bond between its N and the face's H", "shortest_distances_Å": {"its N to the face's H": 1.61}, "its_most_stretched_bond": "Si–N, by 3%", "bader_charge_of_the_bound_molecule_e": 0.12, "binding_energy_eV": {"r²SCAN+rVV10": -1.08, "rev-vdW-DF2": -1.06, "optB88-vdW": -1.3, "HSE06-D3(BJ)": -1.18, "ωB97M-V": -1.06, "spread": "0.24 eV (22%)"}, "vibrations": "calculated", "desorption": {"log10_prefactor_per_second_at_250_C": 18.4, "log10_rate_constant_per_second": {"r²SCAN+rVV10": [6.5, 8.8, 10.3], "rev-vdW-DF2": [9.0, 10.5], "optB88-vdW": [4.0, 6.7, 8.6], "HSE06-D3(BJ)": [5.4, 9.6], "ωB97M-V": [6.9, 9.1, 10.6]}}}, "fastest_reaction_by_r²SCAN+rVV10_at_250_C": {"equation": "O–H* + SiMe₃(NMe₂) → O–SiMe₃* + HNMe₂", "doubts": ["Some of these results are doubtful; see the notes after them."], "sort": "exchange of its NMe₂ with the face's O–H", "lengths_at_its_top_Å": {"O–H, parting": 2.16, "H–N, forming": 1.02, "Si–O, forming": 1.93}, "barrier_eV": {"r²SCAN+rVV10": 0.45, "rev-vdW-DF2": 0.48, "optB88-vdW": 0.43, "HSE06-D3(BJ)": 0.54, "ωB97M-V": 0.38, "spread": "0.16 eV (36%)"}, "top_eV": {"r²SCAN+rVV10": -0.64, "rev-vdW-DF2": -0.59, "optB88-vdW": -0.87, "HSE06-D3(BJ)": -0.64, "ωB97M-V": -0.68, "spread": "0.28 eV (44%)"}, "reaction_energy_with_the_by_product_in_the_gas_eV": {"r²SCAN+rVV10": -0.99, "rev-vdW-DF2": -0.92, "optB88-vdW": -1.02, "HSE06-D3(BJ)": -1.01, "ωB97M-V": -1.0, "spread": "0.10 eV (10%)"}, "desorption_barrier_of_the_by_product_eV": {"r²SCAN+rVV10": 0.51, "rev-vdW-DF2": 0.47, "optB88-vdW": 0.66, "HSE06-D3(BJ)": 0.54, "ωB97M-V": 0.54, "spread": "0.19 eV (37%)"}, "vibrations": "calculated", "log10_prefactor_per_second_at_250_C": 12.1, "notes_on_the_results": {"doubts": ["An approximate top stands in for its transition state, so its rate is rough.", "Its top is a saddle that a separate search of ours found, and wasn't converged again here."]}}, "log10_rate_of_the_fastest_reaction_per_site_per_second": {"r²SCAN+rVV10": [4.4, 3.3, 2.6], "rev-vdW-DF2": [3.8, 2.8, 2.2], "optB88-vdW": [5.2, 5.1, 4.4], "HSE06-D3(BJ)": [4.1, 3.3, 2.6], "ωB97M-V": [4.8, 3.7, 2.9], "spread": [1.4, 2.3, 2.2]}}}, "inhibitor_layers": {"TiN(100)": {"form": "a layer of SiC₅H₁₄N from SiMe₃(NMe₂), held by C–Ti and N–Ti bonds (SiMe₃(NMe₂) → SiC₅H₁₄N* + ½ H₂)", "doubts": ["Some of these results are doubtful; see the notes after them."], "molecules_in_the_cell": 4, "molecules_per_nm2": 2.2, "height_Å": 5.5, "bonds_to_the_face": {"C–Ti": {"for_each_molecule": 1.0, "mean_Å": 2.22}, "N–Ti": {"for_each_molecule": 1.0, "mean_Å": 2.41}}, "share_of_the_face_hidden_from_above": 0.92, "widest_opening_from_above_Å": 1.5, "widest_opening_with_one_missing_Å": 5.3, "energy_of_adding_the_first_eV": {"r²SCAN+rVV10": -0.99, "rev-vdW-DF2": -0.67, "optB88-vdW": -0.88, "spread": "0.32 eV (32%)"}, "notes_on_the_results": {"doubts": ["By r²SCAN+rVV10 this form wouldn't be taken up in 100 s at 100 Pa and then stay for a second, between 100 and 300 °C, so the layer may not form.", "The program warned of the cell with 1 molecule (density in vacuum).", "The program warned of the cell with 2 molecules (density in vacuum).", "The program warned of the cell with 3 molecules (density in vacuum).", "The program warned of the cell with 4 molecules (density in vacuum).", "The program warned of the cell with 5 molecules (density in vacuum).", "The program warned of the layer with a hole (density in vacuum)."]}}, "SiO₂": {"form": "a layer of SiC₃H₉ from SiMe₃(NMe₂), held by Si–O bonds, in place of some of the face's H (SiMe₃(NMe₂) + H* → SiC₃H₉* + C₂H₇N)", "molecules_in_the_cell": 4, "molecules_per_nm2": 2.8, "height_Å": 3.1, "bonds_to_the_face": {"Si–O": {"for_each_molecule": 1.0, "mean_Å": 1.67}}, "share_of_the_face_hidden_from_above": 0.79, "widest_opening_from_above_Å": 3.2, "widest_opening_with_one_missing_Å": 5.1, "face's_protons_left_in_the_cell": {"O–H": 2}, "energy_of_adding_the_first_eV": {"r²SCAN+rVV10": -1.06, "rev-vdW-DF2": -0.97, "optB88-vdW": -1.11, "HSE06-D3(BJ)": -1.12, "ωB97M-V": -1.06, "spread": "0.15 eV (14%)"}, "loss_by_heat": {"equation": "C₃H₉OSi* + H* → C₃H₁₀OSi", "doubts": ["Some of these results are doubtful; see the notes after them."], "top_eV": {"r²SCAN+rVV10": 1.49, "rev-vdW-DF2": 1.39, "optB88-vdW": 1.46, "HSE06-D3(BJ)": 1.59, "ωB97M-V": 1.52, "spread": "0.20 eV (13%)"}, "reaction_energy_with_the_by_product_in_the_gas_eV": {"r²SCAN+rVV10": 2.16, "rev-vdW-DF2": 1.95, "optB88-vdW": 2.21, "HSE06-D3(BJ)": 2.31, "ωB97M-V": 2.17, "spread": "0.36 eV (17%)"}, "vibrations": "calculated and estimated", "log10_rate_per_molecule_per_second": {"r²SCAN+rVV10": [-5.6, -1.4, 1.1], "rev-vdW-DF2": [-3.7, -0.4, 1.9], "optB88-vdW": [-6.0, -1.5, 1.2], "HSE06-D3(BJ)": [-7.2, -2.5, 0.2], "ωB97M-V": [-5.7, -1.7, 0.8], "spread": [3.5, 2.1, 1.7]}, "notes_on_the_results": {"doubts": ["Its top has no imaginary vibration among the atoms that were moved, so it's very flat, or needs more of the face to move.", "A path with a saddle 0.28 eV lower was passed over, for its poorer product or its other stages.", "The step C₃H₉OSi* + H* → C₃H₁₀OSi uses up a cell's 2 remaining acidic H, so by itself it can take at most 2 of its 4 molecules, and only thins the layer.", "The layer is crowded, in that its weakest molecule gains 0.4 eV less than a lone one in r²SCAN+rVV10. Any one molecule's loss can relieve that, so a fast loss may only thin the layer."]}}, "loss_by_H₂O": {"equation": "C₃H₉Si* + H₂O → C₃H₁₀OSi + H*", "doubts": ["Some of these results are doubtful; see the notes after them."], "top_eV": {"rev-vdW-DF2": 1.15, "ωB97M-V": 1.22}, "reaction_energy_with_the_by_product_in_the_gas_eV": {"rev-vdW-DF2": 0.29, "optB88-vdW": 0.51, "HSE06-D3(BJ)": 0.46, "ωB97M-V": 0.45}, "vibrations": "calculated", "log10_rate_per_molecule_per_second": {"rev-vdW-DF2": [-12.5, -9.8], "HSE06-D3(BJ)": [-14.0, -11.0, -9.0], "ωB97M-V": [-13.4, -10.5, -8.6]}, "notes_on_the_results": {"doubts": ["The layer is crowded, in that its weakest molecule gains 0.4 eV less than a lone one in r²SCAN+rVV10. Any one molecule's loss can relieve that, so a fast loss may only thin the layer."]}}}}, "precursor_on_a_full_layer": {"TiN(100)": "It wasn't calculated, since this layer isn't shown to stay at any of these temperatures, by any of the methods.", "SiO₂": {"note": "These take the layer as given, though r²SCAN+rVV10 doesn't show it to stay at 350 °C.", "cell": "1.45 nm², with 149 atoms in the slab and its layer, 1×1 k-points and a cutoff of 540 eV", "whole_molecule": {"held_by": "no bond or hydrogen bond, going by distances", "shortest_distances_Å": {"its Hf to an inhibitor's C": 2.93}, "height_of_its_Hf_above_the_undisturbed_layer's_highest_heavy_atom_Å": 0.3, "bader_charge_of_the_bound_molecule_e": -0.02, "binding_energy_eV": {"r²SCAN+rVV10": -0.53, "rev-vdW-DF2": -0.39, "optB88-vdW": -0.66, "HSE06-D3(BJ)": -0.67, "ωB97M-V": -0.62, "spread": "0.28 eV (53%)"}, "vibrations": "estimated", "desorption": {"log10_prefactor_per_second_at_250_C": 16.5, "log10_rate_constant_per_second": {"r²SCAN+rVV10": [11.5, 12.5, 13.1], "rev-vdW-DF2": ["at once", "at once", "at once"], "optB88-vdW": [10.0, 11.3, 12.1], "HSE06-D3(BJ)": [9.8, 11.1], "ωB97M-V": [10.4, 11.6, 12.4]}}}, "fastest_reaction_by_r²SCAN+rVV10_at_250_C": {"equation": "O–H* + HfCl₄ → O–HfCl₃* + HCl", "doubts": ["Some of these results are doubtful; see the notes after them."], "sort": "exchange of its Cl with the face's O–H", "lengths_at_its_top_Å": {"O–H, parting": 1.55, "H–Cl, forming": 1.36, "Hf–O, forming": 2.05}, "vibrations": "calculated and from the clean face and estimated", "log10_prefactor_per_second_at_250_C": 11.6, "notes_on_the_results": {"doubts": ["Its product is a lower form that another search met, perhaps at another place, and no path to that form was searched."]}}, "other_reactions": [{"equation": "O–[C₃H₉Si]* + HfCl₄ → O–HfCl₃* + [C₃H₉Si]Cl, where the inhibitor's group is in square brackets", "doubts": ["Some of these results are doubtful; see the notes after them."], "notes_on_the_results": {"doubts": ["Its saddle wasn't followed down to the reactants and the products.", "Its product is a lower form that another search met, perhaps at another place, and no path to that form was searched."]}}]}}, "precursor_on_a_layer_with_one_molecule_missing": {"TiN(100)": "It wasn't calculated, since this layer isn't shown to stay at any of these temperatures, by any of the methods.", "SiO₂": {"note": "These take the layer as given, though r²SCAN+rVV10 doesn't show it to stay at 350 °C.", "cell": "1.45 nm², with 137 atoms in the slab and its layer, 1×1 k-points and a cutoff of 540 eV", "whole_molecule": {"held_by": "bonding of its Hf to the face's O", "shortest_distances_Å": {"its Hf to the face's O": 2.35}, "height_of_its_Hf_above_the_undisturbed_layer's_highest_heavy_atom_Å": -0.4, "bader_charge_of_the_bound_molecule_e": -0.06, "binding_energy_eV": {"r²SCAN+rVV10": -0.91, "rev-vdW-DF2": -0.67, "optB88-vdW": -0.95, "HSE06-D3(BJ)": -0.96, "ωB97M-V": -1.04, "spread": "0.37 eV (41%)"}, "vibrations": "estimated", "desorption": {"log10_prefactor_per_second_at_250_C": 17.4, "log10_rate_constant_per_second": {"r²SCAN+rVV10": [6.4, 8.5, 9.9], "rev-vdW-DF2": [9.2, 10.8, 11.9], "optB88-vdW": [5.9, 8.1, 9.6], "HSE06-D3(BJ)": [5.8, 8.0], "ωB97M-V": [4.8, 7.2, 8.8]}}}, "fastest_reaction_by_r²SCAN+rVV10_at_250_C": {"equation": "O–H* + HfCl₄ → O–HfCl₃* + HCl", "sort": "exchange of its Cl with the face's O–H", "lengths_at_its_top_Å": {"O–H, parting": 1.37, "H–Cl, forming": 1.45, "Hf–O, forming": 2.12}, "barrier_eV": {"r²SCAN+rVV10": 0.69, "rev-vdW-DF2": 0.6, "optB88-vdW": 0.62, "HSE06-D3(BJ)": 0.71, "ωB97M-V": 0.82, "spread": "0.22 eV (32%)"}, "top_eV": {"r²SCAN+rVV10": -0.22, "rev-vdW-DF2": -0.07, "optB88-vdW": -0.33, "HSE06-D3(BJ)": -0.25, "ωB97M-V": -0.23, "spread": "0.26 eV (118%)"}, "desorption_barrier_of_the_by_product_eV": {"r²SCAN+rVV10": 0.49, "rev-vdW-DF2": 0.39, "optB88-vdW": 0.46, "HSE06-D3(BJ)": 0.42, "ωB97M-V": 0.45, "spread": "0.10 eV (20%)"}, "vibrations": "calculated and from the clean face and estimated", "log10_prefactor_per_second_at_250_C": 13.1}, "log10_rate_of_the_fastest_reaction_per_site_per_second": {"r²SCAN+rVV10": [2.7, 2.1, 1.7], "rev-vdW-DF2": [1.0, 0.7, 0.6], "optB88-vdW": [3.8, 3.1, 2.6], "HSE06-D3(BJ)": [3.1, 2.5, 2.0], "ωB97M-V": [2.8, 2.2, 1.8], "spread": [2.8, 2.4, 2.0]}, "other_reactions": [{"equation": "O–[C₃H₉Si]* + HfCl₄ → O–HfCl₃* + [C₃H₉Si]Cl, where the inhibitor's group is in square brackets", "r²SCAN+rVV10": {"top_eV": 0.65}}]}}, "comparison": {"about": "These are calculated steps on ideal slabs, and no forecast of whether or where a film grows, even where the methods agree. A rule that we built on such steps called 22 of 50 published cases of selective deposition rightly (44%), where always saying “no selectivity” gets 25. What follows comes from the same states as the rates above. The precursor's uptake is how often an empty site gains it for at least a second. Where the bound molecule stays that long, every collision is assumed to count, less any that a calculated saddle before that state turns back. Otherwise it's the collisions times the chance of its likeliest reaction that leaves its central atom there. It has a range where a product can fall back or carry that atom off, or where the whole molecule, if it ignored its neighbours, would fill most sites but leaves within a second, as the further step that uses that state up takes a second or no time. Where r²SCAN+rVV10 has a by-product leave within that second, its calculated exit is the further step, and gives no range. By our own criterion the inhibitor stays where a lone molecule takes the layer's form within 100 s at 100 Pa, and then can't return to the gas within a second. A form that loses an H to a metal, or an acidic one to a bare metallic nitride's N or a metal's adsorbed O (whose hop to the metal is assumed), stays instead unless it's over 0.2 eV uphill in free energy, with that H adsorbed or gone as H₂ at 0.1 Pa, and always where we lack the H's energy. The layer is then taken to be complete, unless heat removes one of its molecules, or takes one over the top of a scission on a metal (other than a β hydrogen's), within a second, which may only thin it, and the precursor then has no rate. Nor has it where a form that wouldn't last crosses such a top, or loses one of two fragments other than H, sooner than it returns to the gas. Otherwise, where no form stays the surface is taken to be clean, though a few molecules may still break there, and where only another form does, whose layer wasn't calculated, the precursor has no rate. A layer is full by our own cut-off on what a further molecule gains, and a missing molecule's site is as it was before the inhibitor came. Further bonds, cross-links and reactions of a molecule's leftover ligands are left out, and only a few sorts of loss were searched. A form that has given off a by-product is assumed not to return, though on a hydroxylated oxide it might, by taking a neighbouring OH's proton.", "the_inhibitor's_fate": {"TiN(100)": {"r²SCAN+rVV10": ["reacts too slowly to stay", "reacts too slowly to stay", "reacts too slowly to stay"], "rev-vdW-DF2": ["reacts too slowly to stay", "reacts too slowly to stay", "reacts too slowly to stay"], "optB88-vdW": ["reacts too slowly to stay", "reacts too slowly to stay", "reacts too slowly to stay"]}, "SiO₂": {"r²SCAN+rVV10": ["stays", "stays", "is thinned by heat"], "rev-vdW-DF2": ["stays", "stays", "is thinned by heat"], "optB88-vdW": ["stays", "stays", "is thinned by heat"], "HSE06-D3(BJ)": ["stays", "stays", "is thinned by heat"], "ωB97M-V": ["stays", "stays", "is thinned by heat"]}}, "log10_of_the_precursor's_uptake_on_TiN(100)_over_that_on_SiO₂": {"without the inhibitor": {"r²SCAN+rVV10": [0.0, 0.0, 0.0], "rev-vdW-DF2": [0.1, 0.4, 1.0], "optB88-vdW": [0.0, 0.0, 0.1], "spread": [0.1, 0.4, 1.0]}}, "at_250_C": {"the inhibitor": "By r²SCAN+rVV10, on TiN(100) the inhibitor reacts too slowly to stay, and on SiO₂ it stays. On TiN(100) the inhibitor would react in about 10^4.5 s, so a longer dose or a slightly lower barrier would leave some of it. On SiO₂ the inhibitor's own barrier is rough, as its top is no saddle. On SiO₂ heat removes a better-held molecule of the layer in very roughly 10^1 s (C₃H₉OSi* + H* → C₃H₁₀OSi, +2.2 eV), but that uses up the acidic H, and so only thins it. What that leaves can differ from the calculated gap. On SiO₂ one more molecule would still lower the free energy, by about 0.5 eV. On SiO₂ our full layer is denser than most measured trimethylsilyl layers on silica, so a real one may block far less.", "without the inhibitor": "By r²SCAN+rVV10, on TiN(100) the precursor binds by 3.7 eV and stays, and is assumed to be taken up at every collision, which is an upper limit, as any barrier on its way in is left out. On SiO₂ the precursor is taken up by reacting (O–H* + HfCl₄ → O–HfCl₃* + HCl), at about 10^4 s⁻¹. Its calculated uptake is within tenfold on the two by all 3 methods. It's over 1 s⁻¹ on both by all 3 methods."}}, "run_times": {"about": "Measured hours of all the calculations that this pair draws on, most of which other records share. A card is a GPU.", "programs": ["dft", "dft", "PET-MAD-S 1.6.0", "simple-dftd3 1.7"], "r²SCAN+rVV10": {"core_hours": 610.99}, "rev-vdW-DF2": {"core_hours": 60.35}, "optB88-vdW": {"core_hours": 62.08}, "HSE06-D3(BJ)": {"core_hours": 7.78, "card_hours": 0.2}, "ωB97M-V": {"core_hours": 23.59, "card_hours": 0.39}, "searches, and other runs": {"core_hours": 356.82, "card_hours": 0.18}}}